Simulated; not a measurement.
{"formula": "Ba2YWO6", "space_group": "R-3m", "property": "effective masses", "method": {"name": "r²SCAN+U without spin–orbit coupling or phonons, as the bare bands' conductivity masses, averaged over each edge's carriers at 300 K", "program": "The DFT code and BoltzTraP2 26.3.1"}, "notes": ["A carrier's mass is the harmonic mean over directions.", "The distance to the next band is the least at one k-point, among the states within 0.1 eV of the edge.", "The masses are averaged over magnetic domains.", "Spin–orbit coupling on its heavy atoms can change the masses markedly.", "The moments are held in their order, which a real crystal may have lost at 300 K. Another order, even of nearly the same energy, can halve or double a heavy mass.", "These masses can depend strongly on the U, and with the same U two codes differed by a quarter in one of our tests. Real carriers in such a crystal may hop as small polarons, which are left out.", "The remaining notes are on the crystal's structure and ground state.", "The gap in r²SCAN+U may be too narrow, but a U on Mo or W can also open a gap in a crystal that is really a metal.", "The magnetic orders were compared without spin–orbit coupling, which is strong on W, and can change which is lowest.", "r²SCAN+U can choose the wrong magnetic order, or give one to a crystal that really has none.", "A U can give moments to a compound with one d electron that really has none, as it does the metal SrVO₃, and VO₂, whose ions really pair.", "With a U, an order of the d orbitals can distort a crystal far more than it really does."], "caution": "Some of these results are doubtful; see the notes after them.", "structure": {"cell": {"a": 5.994, "c": 14.393}, "sites": [["Ba", "6c", 0, 0, 0.2511], ["Y", "3a", 0, 0, 0], ["W", "3b", 0, 0, 0.5], ["O", "18h", 0.1581, 0.8419, 0.5769]], "relaxed_in": "r²SCAN+U (U = 3 eV on W)", "starting_structure": "a guess, made by putting other elements into another crystal's structure, and relaxing or resizing it with learned potentials"}, "values": {"electron_mass_mₑ": 0.95, "electron_masses_by_direction_mₑ": {"in the ab plane": 0.98, "along c": 0.9}, "electron_density_of_states_mass_mₑ": 1.5, "effective_density_of_conduction_states_at_300_K_per_cm3": 4.8e+19, "distance_to_the_next_conduction_band_of_its_spin_eV": 0.0, "hole_mass_mₑ": 3.2, "hole_masses_by_direction_mₑ": {"in the ab plane": 3.6, "along c": 2.6}, "hole_density_of_states_mass_mₑ": 5.8, "effective_density_of_valence_states_at_300_K_per_cm3": 3.5e+20, "distance_to_the_next_valence_band_of_its_spin_eV": 2.49}, "ground_state": {"method": "r²SCAN+U", "program": "dft", "energy_above_hull_meV_per_atom": 1, "magnetic_order": "antiferromagnetic"}, "notes_on_the_results": {"notes": ["Two bands of one spin meet at the conduction bottom, to within 5 meV.", "The magnetic cell is twice as large as the crystal's primitive cell. That folds the bands, so the next band can be the same one, brought from another wavevector.", "The remaining notes are on the crystal's structure and ground state.", "The crystal's relaxation began in space group Fm-3m with 10 atoms in the primitive cell, and didn't keep that symmetry.", "The lowest calculated mixture of competing phases rests on the fitted energy of W, with which that metal's compounds are usually off by 0.1 eV for each of its atoms, and seldom by over 0.3. Alloys and other metal-rich compounds of W are left out in r²SCAN+U, and one of them might lower the mixture."], "on_the_method": {"known_error": "We have no test on magnets or on bands as narrow as its holes', whose masses depend strongly on the functional and the U, and whose real carriers often hop as small polarons."}}, "run_times": {"this_property": ["r²SCAN+U single point with band energies, 6 runs (20 atoms, 200 k-points, spin-polarised): from 19 s (bands at 27 k-points) to 1.8 min (bands at 320 k-points) on 16 vCPUs, summing to 7.2 min.", "BoltzTraP2, band interpolation and Boltzmann transport (20 atoms, 6 bands, 589 irreducible k-points): 22 s on 4 vCPUs (AMD EPYC).", "Together these used 1.9 vCPU-hours."]}}